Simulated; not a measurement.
{"formula": "Y2ZrAu6", "space_group": "C2/m", "property": "electric field gradients and quadrupole couplings", "method": {"name": "r²SCAN", "program": "dft", "known_error": "These runs use's own PAW data, which differ from the ground state's."}, "notes": ["The gradients are for atoms at rest. Vzz is the tensor's principal value of largest size. A coupling is the size of eQVzz/h, for the isotope's tabulated quadrupole moment Q (Stone, IAEA, INDC(NDS)-0833, 2021). A site's number counts its element's sites in the structure's order.", "Spin–orbit coupling is left out, which can move the gradients at and beside Au. In our tests it moved some heavy elements' by next to nothing, and Bi's in Bi₂Se₃ by over half."], "caution": "Some of these results are doubtful; see the notes after them.", "values": {"sites": {"Y": {"Vzz_1e21_V_per_m2": 2.1, "asymmetry": 0.59}, "Zr": {"Vzz_1e21_V_per_m2": -1.32, "asymmetry": 0.75, "isotope": "91Zr", "quadrupole_coupling_size_MHz": 5.6, "highest_NQR_line_MHz": 1.54}, "Au1": {"Vzz_1e21_V_per_m2": -8.65, "asymmetry": 0.85, "Vzz_axis": "along its bonds to Au and Zr", "isotope": "197Au", "quadrupole_coupling_size_MHz": 114, "highest_NQR_line_MHz": 63.8}, "Au2": {"Vzz_1e21_V_per_m2": -13.5, "asymmetry": 0.84, "Vzz_axis": "at 36° to its shortest bond (to Au)", "isotope": "197Au", "quadrupole_coupling_size_MHz": 178, "highest_NQR_line_MHz": 99.0}}}, "structure": {"cell": {"a": 5.152, "b": 16.105, "c": 5.129, "beta": 120.1}, "sites": [["Y", "4g", 0, 0.3337, 0], ["Zr", "2c", 0, 0, 0.5], ["Au", "4i", 0.3387, 0, 0.1689], ["Au", "8j", 0.1622, 0.1597, 0.3342]], "relaxed_in": "r²SCAN", "starting_structure": "a calculated one from the Alexandria database"}, "ground_state": {"method": "r²SCAN", "program": "dft", "energy_above_hull_meV_per_atom": 89, "magnetic_order": "none"}, "notes_on_the_results": {"notes": ["By Löwdin's projections in the DFT code, Au1's d orbitals hold 9.61 electrons, and dxy + dx²−y² − (dxz + dyz)/2 − dz² is +0.04, with z along the axis of Vzz; Au2's d orbitals hold 9.63 electrons, and dxy + dx²−y² − (dxz + dyz)/2 − dz² is +0.03, with z along the axis of Vzz. These counts move charge from anions to cations, so they compare only between sites with like neighbours, and to about 0.03 electron. A positive imbalance makes Vzz more positive, but uneven p orbitals, which aren't counted, often outweigh it.", "The gradient at Au1 and Au2 is less sure than the known error says. Those of linear gold(I) were 11 to 38% too small, and those of square-planar gold(III) up to 1.9 mm/s off, most of all where the measured one is near zero.", "At Y and Zr, a coarser mesh of k-points may change the gradient by up to a quarter, or by 0.04 × 10²¹ V/m² where it is small.", "Where the asymmetry is near 1, Vzz's sign and axis say little."]}, "run_times": {"this_property": ["r²SCAN single point with electric field gradients (9 atoms, 2,304 k-points): 2.0 min on 16 vCPUs (Intel Xeon).", "r²SCAN single point with electric field gradients on a coarser k-mesh as a check (9 atoms, 1,029 k-points): 89 s on 4 vCPUs (Intel Xeon).", "r²SCAN single point (9 atoms, 480 k-points): 22 s on 16 vCPUs (Intel Xeon).", "Together these used 44 vCPU-minutes."]}}